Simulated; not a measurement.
{"formula": "Ca3Cu2O4Cl2", "space_group": "I4/mmm", "property": "orbital make-up of the electronic states", "method": {"name": "r²SCAN+U (U = 3 eV on Cu), with Löwdin's projections of the states", "program": "our DFT code", "known_error": "In our tests on eleven compounds of Cr to Ni, VASP's U, which acts on other orbitals than our DFT code's, gave the d states 1 to 9 points more of the valence edge, in one made the lowest empty state another band's, and moved the d states' centre up by up to 0.4 eV and the anion's p down by up to 0.6 in the five where those were compared, while another choice of orbitals often changes a share by 10 to 60% of itself."}, "notes": ["Our DFT code projects the states on free atoms' orbitals, made orthogonal by Löwdin's method, and our own script averages over energy, so counts and shares are approximate.", "A shell's centre is the mean energy of the middle 80% of its filled states, over all its element's atoms, and its marks are the means around their 10% and 90% points. Its count includes its share of the bonds, so a formally empty shell has one too.", "What a shell has below the lowest energy that is counted, as in the 2s bands of N, O and F, is left out, so its count can be short.", "Energies are from the valence-band top, and states are counted down to −12 eV. A shell may have gaps between its marks, so its centre is a mean and needn't be a level. Weight in a distant band can pull a mark far out, and the centre too.", "The U lowers the filled states of the shell that it acts on and raises the empty ones, so these figures depend on its size.", "The shares of the highest filled and the lowest empty state are means over any states that are degenerate with them. Those within 0.3 eV can differ, since a flatter band nearby can outweigh that state.", "The rest of the states lies in shells that aren't named, such as most elements' outer s, or in no orbital, as between the atoms. Most metals' empty p shells aren't projected on, so their neighbours' counts and shares take in part of that weight.", "The empty d shell of Ca is projected on for the shares, and not for the counts.", "The d shell of Ca is wide enough to take in part of the neighbours' states, so its weight in the filled states can be too high.", "The remaining notes are on the crystal's structure and ground state.", "In our tests on ten oxides and oxychlorides of divalent Cu, the gap in r²SCAN with a U missed measured ones by 0.4 eV on average, and was from 1.0 too narrow to 0.4 too wide.", "r²SCAN+U can choose the wrong magnetic order, or give one to a crystal that really has none."], "caution": "The crystal's structure or ground state is in some doubt; see the notes after the results.", "structure": {"cell": {"a": 3.853, "c": 21.43}, "sites": [["Ca", "2a", 0, 0, 0], ["Ca", "4e", 0, 0, 0.1458], ["Cu", "4e", 0, 0, 0.4283], ["O", "8g", 0, 0.5, 0.0741], ["Cl", "4e", 0, 0, 0.2994]], "relaxed_in": "r²SCAN+U (U = 3 eV on Cu)", "starting_structure": "a calculated one from the Materials Project"}, "values": {"filled_shells": {"Cu 3d": {"electrons_per_atom": 9.2, "centre_eV": -3.88, "lower_mark_eV": -5.6, "upper_mark_eV": -1.5}, "O 2p": {"electrons_per_atom": 5.3, "centre_eV": -2.69, "lower_mark_eV": -5.5, "upper_mark_eV": -1.0}, "Cl 3p": {"electrons_per_atom": 5.7, "centre_eV": -3.19, "lower_mark_eV": -4.5, "upper_mark_eV": -1.9}}, "shares_within_0.3_eV_of_the_valence_band_top_percent": {"O 2p": 71, "Cu 3d": 23, "Cl 3p": 1, "Ca 3d": 1, "the rest": 4}, "shares_within_0.3_eV_of_the_conduction_band_bottom_percent": {"Cu 3d": 64, "O 2p": 19, "Cl 3p": 1, "Ca 3d": 1, "the rest": 15}, "shares_of_the_highest_filled_state_percent": {"O 2p": 75, "Cu 3d": 21, "Cl 3p": 1, "the rest": 3}, "shares_of_the_lowest_empty_state_percent": {"Cu 3d": 67, "O 2p": 14, "Cl 3p": 2, "Ca 3d": 1, "the rest": 16}}, "ground_state": {"method": "r²SCAN+U", "program": "our DFT code", "energy_above_hull_meV_per_atom": 0, "magnetic_order": "antiferromagnetic"}, "notes_on_the_results": {"notes": ["The remaining notes are on the crystal's structure and ground state.", "The electrons with a U may settle in several states, and this is the lowest that a search found in this cell."]}, "run_times": {"this_property": ["Our DFT code, r²SCAN+U single point with density of states, 2 runs (22 atoms, 5×5×5 k-mesh, 1,210-point k-mesh for the density of states, spin-polarised): 62 to 71 s each on 16 vCPUs (AMD EPYC).", "Of these, the runs added for the analysis of the shells (methods run: r²SCAN+U) used 19 vCPU-minutes.", "Of these, the runs added for the analysis of the band edges (methods run: r²SCAN+U) used 17 vCPU-minutes.", "A calculation may also rest on runs that weren't added for it."]}}